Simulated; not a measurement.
{"material": "β-AlIn₀.₂₅Ga₀.₇₅O₃/β-Al₁.₂₅Ga₀.₇₅O₃ on β-AlIn₀.₂₅Ga₀.₇₅O₃(−201)", "family": "junctions of β-Ga₂O₃'s alloys", "design": {"substrate": "beta-AlIn0.25Ga0.75O3", "face": "-201", "first": "beta-AlIn0.25Ga0.75O3", "second": "beta-Al1.25Ga0.75O3"}, "junction": "β-AlIn₀.₂₅Ga₀.₇₅O₃/β-Al₁.₂₅Ga₀.₇₅O₃ on β-AlIn₀.₂₅Ga₀.₇₅O₃(−201)", "structure": "β-gallia", "substrate": "β-AlIn₀.₂₅Ga₀.₇₅O₃", "face": "(−201)", "method": {"program": "dft", "version": "0.2.0 for most permittivities and relaxations of superlattices", "settings": "PAW at 520 eV. Each layer is relaxed in r²SCAN as a strained bulk crystal. Its band edges are those of a dielectric-dependent hybrid, which is PBE0 with its share of exact exchange set once to the inverse of the layer's electronic permittivity in r²SCAN. r²SCAN adds the shifts from a finer k-mesh and from spin–orbit coupling. The potentials at the atoms of an r²SCAN superlattice line up the two layers, whose middles are held while the interfaces relax, and the barriers are the mean of its two interfaces'."}, "check_against_measurements": {"summary": "The barrier for electrons was compared with 10 measured junctions of β-(Al,Ga)₂O₃ on β-Ga₂O₃ (Bhuiyan et al., 2020, 2021 and 2023; Wakabayashi et al., 2018), each a valence offset from photoemission plus measured gaps, with up to 52% Al, which was rounded to eighths. Its mean error was 0.07 eV in a value and 0.12 eV in a change between two junctions, but nine of the ten come from one laboratory and are uncertain by 0.15 to 0.2 eV, and four are on (100), which isn't offered here since its calculated value depends by up to 0.2 eV on where the alloy's cell is cut. The barrier for holes, on which the type of alignment rests, failed its check, and the face's effect, alloys with In or more Al, other substrates and the gaps are unchecked.", "properties": {"barrier for electrons": {"bar": "met", "least_change_taken_as_resolved": "0.2 eV"}}, "failed": {"barrier for holes": "an error in a change of 0.133 eV, against a bar of 0.06 and 0.125 for predicting no change"}}, "warnings": "An alloy is one small ordered cell, the interfaces are undoped, and the atoms don't vibrate. Whether a layer could be grown, or would relax its strain, separate or take another structure, is untested.", "definitions": "The barrier for electrons is the second layer's conduction edge less the first's, and that for holes is the first's valence edge less the second's. Of the four methods, the last is the result, and the only one that the check against measurements speaks of. The substrate only sets the lattice in the plane. Strain is positive under tension, against a lattice that in an alloy is interpolated linearly between calculated ones.", "barriers_from_the_first_layer_into_the_second_eV": {"r²SCAN": {"electrons": 0.339, "holes": 0.176}, "HSE06": {"electrons": 0.338, "holes": 0.185}, "dielectric-dependent hybrid": {"electrons": 0.389, "holes": 0.258}, "that hybrid with spin–orbit coupling": {"electrons": 0.388, "holes": 0.259}}, "calculated_alignment": "straddling (type I)", "layers": [{"material": "β-AlIn₀.₂₅Ga₀.₇₅O₃", "is_an_ordered_model_of_an_alloy": true, "strains_along_the_cell_vectors_in_the_plane_percent": [0.0, 0.0], "principal_strains_in_the_plane_percent": [-0.0, 0.0], "strain_along_the_growth_percent": 0.07, "mean_bonds_A": {"In–O": 2.129, "Al–O": 1.951, "Al–O in tetrahedra": 1.795, "Ga–O in tetrahedra": 1.839}, "electronic_permittivity_r2scan": 3.4, "share_of_exact_exchange": 0.294, "orbitals_of_the_edges_r2scan": {"valence": {"O 2p": 0.98, "Al 3p": 0.007}, "conduction": {"O 2s": 0.286, "O 2p": 0.091, "In 5s": 0.166, "Al 3s": 0.137, "Al 3p": 0.008, "Ga 4s": 0.296, "Ga 4p": 0.012}}, "gap_eV": {"r²SCAN": 3.473, "HSE06": 4.58, "dielectric-dependent hybrid": 5.769, "that hybrid with spin–orbit coupling": 5.769}, "structure_before_relaxing_A": {"symbols": ["O", "O", "O", "O", "O", "O", "O", "O", "O", "O", "O", "O", "In", "Al", "Al", "Al", "Al", "Ga", "Ga", "Ga"], "cell": [[14.720552, 0.0, 0.0], [0.0, 3.021, 0.0], [3.4063, 0.0, 4.653538]], "positions": [[3.285822, 0.0, 1.009818], [10.646098, 1.5105, 1.009818], [13.041047, 0.0, 1.023778], [5.680771, 1.5105, 1.023778], [8.204063, 0.0, 1.233187], [15.564339, 1.5105, 1.233187], [9.922788, 0.0, 3.42035], [2.562512, 1.5105, 3.42035], [5.085805, 0.0, 3.629759], [12.446081, 1.5105, 3.629759], [14.841029, 0.0, 3.64372], [7.480753, 1.5105, 3.64372], [5.025425, 0.0, 0.027921], [12.385701, 1.5105, 0.027921], [13.101426, 0.0, 4.625616], [5.74115, 1.5105, 4.625616], [14.707127, 0.0, 1.791612], [7.346852, 1.5105, 1.791612], [3.419724, 0.0, 2.861926], [10.78, 1.5105, 2.861926]]}, "structure_after_relaxing_A": {"symbols": ["O", "O", "O", "O", "O", "O", "O", "O", "O", "O", "O", "O", "In", "Al", "Al", "Al", "Al", "Ga", "Ga", "Ga"], "cell": [[14.720552, 0.0, 0.0], [0.0, 3.021, 0.0], [3.448173, 0.0, 4.656591]], "positions": [[3.083773, 0.0, 1.041761], [10.750941, 1.5105, 0.931721], [13.069028, 0.0, 0.981753], [5.761605, 1.5105, 1.189765], [8.374576, 0.0, 1.193843], [15.446603, 1.5105, 1.262656], [10.140069, 0.0, 3.344951], [2.496832, 1.5105, 3.457069], [4.967331, 0.0, 3.76311], [12.601926, 1.5105, 3.678362], [14.878855, 0.0, 3.60788], [7.322133, 1.5105, 3.608914], [5.01399, 0.0, -0.01356], [12.395027, 1.5105, -0.010257], [13.257564, 0.0, 4.618507], [5.610166, 1.5105, 4.691031], [14.668768, 0.0, 1.793703], [7.47698, 1.5105, 1.754847], [3.357873, 0.0, 2.889925], [11.013206, 1.5105, 2.779929]]}}, {"material": "β-Al₁.₂₅Ga₀.₇₅O₃", "is_an_ordered_model_of_an_alloy": true, "strains_along_the_cell_vectors_in_the_plane_percent": [2.28, 2.13], "principal_strains_in_the_plane_percent": [2.13, 2.28], "strain_along_the_growth_percent": -1.46, "mean_bonds_A": {"Al–O": 1.955, "Al–O in tetrahedra": 1.796, "Ga–O in tetrahedra": 1.849}, "electronic_permittivity_r2scan": 3.28, "share_of_exact_exchange": 0.305, "orbitals_of_the_edges_r2scan": {"valence": {"O 2p": 0.984, "Ga 3d": 0.008}, "conduction": {"O 2s": 0.306, "O 2p": 0.061, "Al 3s": 0.253, "Ga 4s": 0.372}}, "gap_eV": {"r²SCAN": 3.987, "HSE06": 5.103, "dielectric-dependent hybrid": 6.416, "that hybrid with spin–orbit coupling": 6.416}, "structure_before_relaxing_A": {"symbols": ["O", "O", "O", "O", "O", "O", "O", "O", "O", "O", "O", "O", "Al", "Al", "Al", "Al", "Al", "Ga", "Ga", "Ga"], "cell": [[14.720552, 0.0, 0.0], [0.0, 3.021, 0.0], [3.313277, 0.0, 4.534616]], "positions": [[3.265637, 0.0, 0.984012], [10.625912, 1.5105, 0.984012], [13.020582, 0.0, 0.997616], [5.660306, 1.5105, 0.997616], [8.179412, 0.0, 1.201673], [15.539688, 1.5105, 1.201673], [9.854417, 0.0, 3.332943], [2.494141, 1.5105, 3.332943], [5.013247, 0.0, 3.537], [12.373523, 1.5105, 3.537], [14.768192, 0.0, 3.550604], [7.407916, 1.5105, 3.550604], [5.024867, 0.0, 0.027208], [12.385143, 1.5105, 0.027208], [13.008961, 0.0, 4.507408], [5.648685, 1.5105, 4.507408], [14.671314, 0.0, 1.745827], [7.311038, 1.5105, 1.745827], [3.362515, 0.0, 2.788789], [10.722791, 1.5105, 2.788789]]}, "structure_after_relaxing_A": {"symbols": ["O", "O", "O", "O", "O", "O", "O", "O", "O", "O", "O", "O", "Al", "Al", "Al", "Al", "Al", "Ga", "Ga", "Ga"], "cell": [[14.720552, 0.0, 0.0], [0.0, 3.021, 0.0], [3.433906, 0.0, 4.527239]], "positions": [[3.298296, 0.0, 0.970497], [10.705946, 1.5105, 0.95313], [13.11463, 0.0, 0.942595], [5.670029, 1.5105, 0.954686], [8.270641, 0.0, 1.14817], [15.547719, 1.5105, 1.193302], [9.889336, -0.0, 3.370731], [2.529819, 1.5105, 3.350431], [5.097009, -0.0, 3.60884], [12.47964, 1.5105, 3.571401], [14.841683, 0.0, 3.513007], [7.463, 1.5105, 3.568287], [4.987704, -0.0, 0.013072], [12.391768, 1.5105, 0.019162], [13.172844, 0.0, 4.490523], [5.762661, 1.5105, 4.543476], [14.728628, 0.0, 1.705959], [7.358023, 1.5105, 1.697588], [3.436596, -0.0, 2.832783], [10.798606, 1.5105, 2.824746]]}}], "superlattice": {"thicknesses_A": {"β-Al₁.₂₅Ga₀.₇₅O₃": 13.6, "β-AlIn₀.₂₅Ga₀.₇₅O₃": 14.0}, "atoms_held": [1, 4, 7, 10, 13, 16, 19, 22, 25, 28, 31, 34, 37, 40, 43, 46, 49, 52, 55, 58, 61, 64, 67, 70, 73, 76, 79, 82, 85, 88, 91, 94, 97, 100, 103, 106, 109, 112, 115, 118], "structure_before_relaxing_A": {"symbols": ["O", "O", "O", "O", "O", "O", "O", "O", "O", "O", "O", "O", "O", "O", "O", "O", "O", "O", "O", "O", "O", "O", "O", "O", "O", "O", "O", "O", "O", "O", "O", "O", "O", "O", "O", "O", "Al", "Al", "Al", "Al", "Al", "Al", "Al", "Al", "Al", "Al", "Al", "Al", "Al", "Al", "Al", "Ga", "Ga", "Ga", "Ga", "Ga", "Ga", "Ga", "Ga", "Ga", "O", "O", "O", "O", "O", "O", "O", "O", "O", "O", "O", "O", "O", "O", "O", "O", "O", "O", "O", "O", "O", "O", "O", "O", "O", "O", "O", "O", "O", "O", "O", "O", "O", "O", "O", "O", "In", "In", "In", "Al", "Al", "Al", "Al", "Al", "Al", "Al", "Al", "Al", "Al", "Al", "Al", "Ga", "Ga", "Ga", "Ga", "Ga", "Ga", "Ga", "Ga", "Ga"], "cell": [[14.720552, 0.0, 0.0], [0.0, 3.021, 0.0], [5.925685, 0.0, 27.55149]], "positions": [[3.298296, 0.0, 0.970497], [6.732202, 0.0, 5.497736], [10.166108, 0.0, 10.024975], [10.705946, 1.5105, 0.95313], [14.139852, 1.5105, 5.480369], [2.853206, 1.5105, 10.007608], [13.11463, 0.0, 0.942595], [1.827984, 0.0, 5.469834], [5.26189, 0.0, 9.997073], [5.670029, 1.5105, 0.954686], [9.103935, 1.5105, 5.481925], [12.537841, 1.5105, 10.009164], [8.270641, 0.0, 1.14817], [11.704547, 0.0, 5.675409], [15.138453, 0.0, 10.202648], [0.827167, 1.5105, 1.193302], [4.261073, 1.5105, 5.720541], [7.694979, 1.5105, 10.24778], [9.889336, 0.0, 3.370731], [13.323242, 0.0, 7.89797], [16.757148, 0.0, 12.425209], [2.529819, 1.5105, 3.350431], [5.963725, 1.5105, 7.87767], [9.397631, 1.5105, 12.404909], [5.097009, 0.0, 3.60884], [8.530915, 0.0, 8.136079], [11.964821, 0.0, 12.663318], [12.47964, 1.5105, 3.571401], [15.913546, 1.5105, 8.09864], [4.6269, 1.5105, 12.625879], [14.841683, 0.0, 3.513007], [3.555037, 0.0, 8.040246], [6.988943, 0.0, 12.567485], [7.463, 1.5105, 3.568287], [10.896906, 1.5105, 8.095526], [14.330812, 1.5105, 12.622765], [4.987704, 0.0, 0.013072], [8.42161, 0.0, 4.540311], [11.855516, 0.0, 9.06755], [12.391768, 1.5105, 0.019162], [1.105122, 1.5105, 4.546401], [4.539028, 1.5105, 9.07364], [13.172844, 0.0, 4.490523], [16.60675, 0.0, 9.017762], [5.320104, 0.0, 13.545001], [5.762661, 1.5105, 4.543476], [9.196567, 1.5105, 9.070715], [12.630473, 1.5105, 13.597954], [14.728628, 0.0, 1.705959], [3.441982, 0.0, 6.233198], [6.875888, 0.0, 10.760437], [7.358023, 1.5105, 1.697588], [10.791929, 1.5105, 6.224827], [14.225835, 1.5105, 10.752066], [3.436596, 0.0, 2.832783], [6.870502, 0.0, 7.360022], [10.304408, 0.0, 11.887261], [10.798606, 1.5105, 2.824746], [14.232512, 1.5105, 7.351985], [2.945866, 1.5105, 11.879224], [13.385491, 0.0, 14.623478], [16.833664, 0.0, 19.280069], [5.561285, 0.0, 23.93666], [6.332107, 1.5105, 14.513438], [9.78028, 1.5105, 19.170029], [13.228453, 1.5105, 23.82662], [8.650194, 0.0, 14.56347], [12.098367, 0.0, 19.220061], [15.54654, 0.0, 23.876652], [16.063323, 1.5105, 14.771482], [4.790944, 1.5105, 19.428073], [8.239117, 1.5105, 24.084664], [3.955742, 0.0, 14.77556], [7.403915, 0.0, 19.432151], [10.852088, 0.0, 24.088742], [11.027769, 1.5105, 14.844373], [14.475942, 1.5105, 19.500964], [17.924115, 1.5105, 24.157555], [5.721235, 0.0, 16.926668], [9.169408, 0.0, 21.583259], [12.617581, 0.0, 26.23985], [12.79855, 1.5105, 17.038786], [16.246723, 1.5105, 21.695377], [19.694896, 1.5105, 26.351968], [15.269049, 0.0, 17.344827], [18.717222, 0.0, 22.001418], [7.444843, 0.0, 26.658009], [8.183092, 1.5105, 17.260079], [11.631265, 1.5105, 21.91667], [15.079438, 1.5105, 26.573261], [10.460021, 0.0, 17.189597], [13.908194, 0.0, 21.846188], [17.356367, 0.0, 26.502779], [17.623851, 1.5105, 17.190631], [6.351472, 1.5105, 21.847222], [9.799645, 1.5105, 26.503813], [15.315708, 0.0, 13.568157], [4.043329, 0.0, 18.224748], [7.491502, 0.0, 22.881339], [7.976193, 1.5105, 13.57146], [11.424366, 1.5105, 18.228051], [14.872539, 1.5105, 22.884642], [8.83873, 0.0, 18.200224], [12.286903, 0.0, 22.856815], [15.735076, 0.0, 27.513406], [15.911884, 1.5105, 18.272748], [19.360057, 1.5105, 22.929339], [2.161993, 1.5105, 0.03444], [10.249934, 0.0, 15.37542], [13.698107, 0.0, 20.032011], [17.14628, 0.0, 24.688602], [17.778698, 1.5105, 15.336564], [6.506319, 1.5105, 19.993155], [9.954492, 1.5105, 24.649746], [13.659591, 0.0, 16.471642], [17.107764, 0.0, 21.128233], [5.835385, 0.0, 25.784824], [6.594372, 1.5105, 16.361646], [10.042545, 1.5105, 21.018237], [13.490718, 1.5105, 25.674828]]}, "structure_after_relaxing_A": {"symbols": ["O", "O", "O", "O", "O", "O", "O", "O", "O", "O", "O", "O", "O", "O", "O", "O", "O", "O", "O", "O", "O", "O", "O", "O", "O", "O", "O", "O", "O", "O", "O", "O", "O", "O", "O", "O", "Al", "Al", "Al", "Al", "Al", "Al", "Al", "Al", "Al", "Al", "Al", "Al", "Al", "Al", "Al", "Ga", "Ga", "Ga", "Ga", "Ga", "Ga", "Ga", "Ga", "Ga", "O", "O", "O", "O", "O", "O", "O", "O", "O", "O", "O", "O", "O", "O", "O", "O", "O", "O", "O", "O", "O", "O", "O", "O", "O", "O", "O", "O", "O", "O", "O", "O", "O", "O", "O", "O", "In", "In", "In", "Al", "Al", "Al", "Al", "Al", "Al", "Al", "Al", "Al", "Al", "Al", "Al", "Ga", "Ga", "Ga", "Ga", "Ga", "Ga", "Ga", "Ga", "Ga"], "cell": [[14.720552, 0.0, 0.0], [0.0, 3.021, 0.0], [5.925685, 0.0, 27.55149]], "positions": [[3.288425, -0.0, 0.927839], [6.732202, 0.0, 5.497736], [10.153469, -0.0, 10.020738], [10.685109, 1.5105, 0.929164], [14.139852, 1.5105, 5.480369], [2.868997, 1.5105, 9.963254], [13.089787, -0.0, 0.922796], [1.827984, 0.0, 5.469834], [5.248303, -0.0, 10.010741], [5.677682, 1.5105, 0.927416], [9.103935, 1.5105, 5.481925], [12.50913, 1.5105, 9.98957], [8.267751, -0.0, 1.127009], [11.704547, 0.0, 5.675409], [15.145301, 0.0, 10.231579], [0.813666, 1.5105, 1.179621], [4.261073, 1.5105, 5.720541], [7.687475, 1.5105, 10.243245], [9.886256, -0.0, 3.363865], [13.323242, 0.0, 7.89797], [17.002595, 0.0, 12.343054], [2.529192, 1.5105, 3.341024], [5.963725, 1.5105, 7.87767], [9.380734, 1.5105, 12.40693], [5.083086, -0.0, 3.597885], [8.530915, 0.0, 8.136079], [11.865557, -0.0, 12.728341], [12.467743, 1.5105, 3.566999], [15.913546, 1.5105, 8.09864], [4.759013, 1.5105, 12.653018], [14.833432, -0.0, 3.503336], [3.555037, 0.0, 8.040246], [7.046016, 0.0, 12.573047], [7.458299, 1.5105, 3.559433], [10.896906, 1.5105, 8.095526], [14.134726, 1.5105, 12.566825], [4.993413, -0.0, -0.017143], [8.42161, 0.0, 4.540311], [11.837707, -0.0, 9.048694], [12.366748, 1.5105, -0.011332], [1.105122, 1.5105, 4.546401], [4.535888, 1.5105, 9.041829], [13.168966, -0.0, 4.474831], [16.60675, 0.0, 9.017762], [5.413025, 0.0, 13.585195], [5.754023, 1.5105, 4.525688], [9.196567, 1.5105, 9.070715], [12.490136, 1.5105, 13.673634], [14.712351, -0.0, 1.682253], [3.441982, 0.0, 6.233198], [6.874455, 0.0, 10.769724], [7.359842, 1.5105, 1.681081], [10.791929, 1.5105, 6.224827], [14.188635, 1.5105, 10.708877], [3.424231, -0.0, 2.794446], [6.870502, 0.0, 7.360022], [10.266123, -0.0, 11.880389], [10.790864, 1.5105, 2.800593], [14.232512, 1.5105, 7.351985], [3.150687, 1.5105, 11.799993], [13.396427, 0.0, 14.664275], [16.833664, 0.0, 19.280069], [5.57421, 0.0, 23.941067], [6.356667, 1.5105, 14.543108], [9.78028, 1.5105, 19.170029], [13.214336, 1.5105, 23.872722], [8.675067, 0.0, 14.582352], [12.098367, 0.0, 19.220061], [15.560136, 0.0, 23.860247], [16.061439, 1.5105, 14.779209], [4.790944, 1.5105, 19.428073], [8.274187, 1.5105, 24.105727], [3.965418, 0.0, 14.802792], [7.403915, 0.0, 19.432151], [10.849702, -0.0, 24.067061], [11.038394, 1.5105, 14.86463], [14.475942, 1.5105, 19.500964], [17.931613, 1.5105, 24.162996], [5.728594, 0.0, 16.941943], [9.169408, 0.0, 21.583259], [12.38464, -0.0, 26.329835], [12.800411, 1.5105, 17.048668], [16.246723, 1.5105, 21.695377], [19.703314, 1.5105, 26.348434], [15.283032, 0.0, 17.354282], [18.717222, 0.0, 22.001418], [7.529041, 0.0, 26.604569], [8.199026, 1.5105, 17.264222], [11.631265, 1.5105, 21.91667], [14.955983, 1.5105, 26.550624], [10.468758, 0.0, 17.201583], [13.908194, 0.0, 21.846188], [17.297915, -0.0, 26.499035], [17.624282, 1.5105, 17.197461], [6.351472, 1.5105, 21.847222], [9.979277, 1.5105, 26.559942], [15.301547, -0.0, 13.581787], [4.043329, 0.0, 18.224748], [7.506877, 0.0, 22.902032], [8.00158, 1.5105, 13.605006], [11.424366, 1.5105, 18.228051], [14.876628, 1.5105, 22.91343], [8.844369, 0.0, 18.216518], [12.286903, 0.0, 22.856815], [15.64714, -0.0, 27.479683], [15.920807, 1.5105, 18.288651], [19.360057, 1.5105, 22.929339], [2.294274, 1.5105, -0.042269], [10.263917, 0.0, 15.401335], [13.698107, 0.0, 20.032011], [17.144742, -0.0, 24.680454], [17.775378, 1.5105, 15.347507], [6.506319, 1.5105, 19.993155], [9.994637, 1.5105, 24.690284], [13.671957, 0.0, 16.507669], [17.107764, 0.0, 21.128233], [5.863479, 0.0, 25.793352], [6.602707, 1.5105, 16.3911], [10.042545, 1.5105, 21.018237], [13.296245, 1.5105, 25.756372]]}}, "run_times": ["r²SCAN relaxation of a strained layer in the DFT code, 2 runs (20 atoms): 44 to 53 s each on 16 vCPUs (Intel Xeon).", "r²SCAN bands and permittivity of a strained layer in the DFT code, 2 runs (20 atoms): 45 to 91 s each on 16 vCPUs (AMD EPYC, Intel Xeon).", "r²SCAN, HSE06, dielectric-dependent hybrid and spin–orbit levels of a strained layer in the DFT code, 2 runs (20 atoms): 49 to 61 s each on 16 vCPUs (AMD EPYC).", "r²SCAN relaxation of the superlattice (120 atoms): 52 s on 16 vCPUs (AMD EPYC)."]}